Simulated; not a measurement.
{"formula": "Zr2Fe2Ir2GaAl", "space_group": "P-4m2", "property": "plasma frequency and Fermi velocity", "method": {"name": "r²SCAN", "program": "The DFT code and BoltzTraP2 26.3.1", "known_error": "In our tests on 28 metals, its plasma frequencies missed the measured ones by 13% in the median and were mostly too high, most of all in the magnets Fe and FeSn, at 1.7 and 2.6 times the measured."}, "notes": ["BoltzTraP2 interpolated the bands from 288 irreducible k-points. The sums over the Fermi surface are at 300 K, without spin–orbit coupling. The plasma frequency is Drude's, unscreened. All electrons are taken to have one mean free path λ, which isn't calculated. Correlations that make electrons heavier are left out.", "These are the figures of the magnetic order that is given, and can change much with that order.", "The remaining notes are on the crystal's structure and ground state.", "r²SCAN puts the magnetic metals Cr, Fe and Co too low in energy beside many of their compounds, so one that has been made can seem unstable, most of all where that element is among its competing phases.", "r²SCAN can give a metal moments that are too large, or that the real one lacks, and can choose the wrong order."], "structure": {"cell": {"a": 4.458, "c": 6.21}, "sites": [["Zr", "1a", 0, 0, 0], ["Zr", "1c", 0.5, 0.5, 0.5], ["Fe", "2g", 0, 0.5, 0.2518], ["Ir", "2g", 0, 0.5, 0.7421], ["Ga", "1b", 0.5, 0.5, 0], ["Al", "1d", 0, 0, 0.5]], "relaxed_in": "r²SCAN", "starting_structure": "a calculated one from the Open Quantum Materials Database"}, "values": {"plasma_frequency_eV": 2.84, "rms_fermi_velocity_1e5_m_per_s": 3.67, "resistivity_times_mean_free_path_1e-16_ohm_m2": 24.4, "lowest_plasma_frequency_eV": 2.63, "highest_plasma_frequency_eV": 3.22, "resistivity_times_mean_free_path_along_best_axis_1e-16_ohm_m2": 18.9, "resistivity_times_mean_free_path_along_worst_axis_1e-16_ohm_m2": 28.6}, "ground_state": {"method": "r²SCAN", "program": "dft", "energy_above_hull_meV_per_atom": 146, "magnetic_order": "antiferromagnetic"}, "notes_on_the_results": {"notes": ["The plasma frequency is 2.63 eV in the ab plane and 3.22 along c, with a root mean square of 2.84. On their own k-mesh, these sums have 0.35 states per eV and atom at the Fermi level.", "The resistivity times λ is 28.6 × 10⁻¹⁶ Ω m² in the ab plane and 18.9 along c, with a harmonic mean of 24.4."]}, "run_times": {"this_property": ["r²SCAN single point with band energies, 3 runs (8 atoms, 720 k-points, spin-polarised): from 23 s (bands at 123 k-points) to 46 s (bands at 288 k-points) on 16 vCPUs, summing to 92 s.", "BoltzTraP2, band interpolation and Boltzmann transport, 2 runs (8 atoms, 8 bands): 3 s (288 irreducible k-points) and 4 s (123 irreducible k-points) on 4 vCPUs.", "Together these used 25 vCPU-minutes."]}}